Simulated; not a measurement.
{"formula": "SrAl2O4", "space_group": "P2_1", "property": "point defect", "of": {"defect": "Si on Al's site", "site": ["Al", "2a", 0.2222, 0.3247, 0.7082]}, "method": {"name": "DD-RSH-CAM supercell at one k-point, with the atoms held where r²SCAN left them after a search in PBEsol, and corrected for its size", "program": "VASP 6.6.1, with our DFT code for the band gap and the permittivities, and pydefect 0.10.1 for the correction", "known_error": "Seventeen donors' levels were 0.19 eV from measured ones on average, but the six deeper than 0.1 eV were 0.4 off and the worst 1.7."}, "notes": ["Only the nearest neighbours are listed, so longer bonds may be left out.", "In our tests on nine oxides of Zn, Cd or main-group metals, DD-RSH-CAM's gap was always wider than the measured one, by 0.7 eV on average. So this gap may be too wide, and levels may lie nearer one edge or both than is given.", "The remaining notes are on the crystal's structure and ground state.", "The gap in r²SCAN is typically 20 to 30% too narrow, by our tests."], "caution": "Some of these results are doubtful; see the notes after them.", "structure": {"cell": {"a": 5.164, "b": 8.808, "c": 8.445, "beta": 93.5}, "sites": [["Sr", "2a", 0.199, 0, 0.0303], ["Sr", "2a", 0.2516, 0.9929, 0.4898], ["Al", "2a", 0.2, 0.323, 0.32], ["Al", "2a", 0.2222, 0.3247, 0.7082], ["Al", "2a", 0.2713, 0.6547, 0.2], ["Al", "2a", 0.2883, 0.662, 0.8099], ["O", "2a", 0.0623, 0.1985, 0.8287], ["O", "2a", 0.0979, 0.8276, 0.7941], ["O", "2a", 0.1016, 0.5093, 0.7322], ["O", "2a", 0.1181, 0.275, 0.5131], ["O", "2a", 0.3439, 0.5027, 0.3282], ["O", "2a", 0.3541, 0.6064, 0.0082], ["O", "2a", 0.4083, 0.1769, 0.2687], ["O", "2a", 0.4369, 0.8218, 0.2639]], "relaxed_in": "r²SCAN", "starting_structure": "a measured one from the Crystallography Open Database"}, "values": {"host_band_gap_eV": 8.29, "stable_charges": [1, -1], "transition_levels": [{"charges": "+1/-1", "above_valence_band_eV": 7.71, "below_conduction_band_eV": 0.58}]}, "ground_state": {"method": "r²SCAN", "program": "our DFT code", "energy_above_hull_meV_per_atom": 0, "magnetic_order": "none"}, "notes_on_the_results": {"notes": ["Charges from +1 to −1 were calculated, in a supercell of 56 atoms whose images lie 9.6 Å apart. There, at one mean-value k-point, away from Γ, VASP relaxed twelve defect structures with PBEsol, and then, with r²SCAN, the best at each charge that the defect held. A relaxation stops, often at its first step in the second functional, once it is predicted to gain under 4 meV more in the first or 8 meV in the second, and that gain is counted. One that runs out of steps may have up to 50 meV left. The size correction (after Kumagai and Oba) uses a static permittivity of 7.1 to 10.6 by axis. Of three sites it is on the one that is lowest at a charge of +1, by 0.01 and 0.04 eV in PBEsol. Its other charges were started only there, and on another site its levels may differ. Of the four sites that Al has, only three were calculated.", "VASP then ran DD-RSH-CAM on two of the defect's structures and on the perfect cell, with the atoms held. Those are the states that were stable in r²SCAN or might become so, and the hybrid hasn't tested any other charge. The valence-band top is the perfect cell's highest level, moved by r²SCAN's step from its k-point to the true top, and the gap of 8.3 eV is DD-RSH-CAM's by our DFT code. DD-RSH-CAM's share of exact exchange falls from 100% at short range to 36% at long range, which is the inverse of the crystal's electronic permittivity, and is half way between at 0.3 Å.", "As the Fermi level rises through the gap, the defect's charge goes from +1 to −1. (+1/−1) lies 7.71 eV above the valence-band top and 0.58 eV below the conduction-band bottom. It takes more than one electron at once (negative U), and there the charge 0 lies 0.50 eV higher by a hydrogen-like estimate.", "Counting from the valence-band top, the study from r²SCAN's energies, in HSE06's gap of 6.0 eV, has (+1/−1) at 5.85 eV. That puts (+1/−1) 0.10 eV below HSE06's conduction-band bottom.", "At a charge of +1, it has 4 O at 1.64 Å, where Al had 4 O at 1.76 Å. At a charge of −1, it has 3 O at 1.69 to 1.74 Å, where Al had 4 O at 1.76 Å (of which 1 O is now 3.42 Å away), and lies 1.2 Å off the site.", "At a charge of −1 at least one starting structure didn't settle, or rearranged the whole cell, and is left out."]}, "run_times": {"this_property": ["Our DFT code, r²SCAN DFPT permittivity and Born charges with their ground state (28 atoms, 24 k-points, further k-points of its own for the field's response): 24 s on 16 vCPUs (AMD EPYC).", "Our DFT code, RPA@r²SCAN dielectric matrix at one q-point with its ground state (28 atoms, 2 k-points, 1,599 empty bands, 150 eV screening cutoff): 50 s on 16 vCPUs (AMD EPYC).", "Our DFT code, DD-RSH-CAM single point (28 atoms, 16 k-points): 1.7 min on 16 vCPUs (AMD EPYC).", "Our DFT code, DD-RSH-CAM's screened stand-in single point with band energies (28 atoms, 16 k-points, bands at 1 k-point): 1.9 min on 16 vCPUs (AMD EPYC).", "Our DFT code, r²SCAN single point (28 atoms, 24 k-points): 19 s on 4 vCPUs (AMD EPYC).", "Our DFT code, HSE06 single point with band energies (28 atoms, 16 k-points, bands at 1 k-point): 72 s on 16 vCPUs (AMD EPYC).", "Our DFT code, r²SCAN single point with band energies (28 atoms, 54 k-points, bands at 4 k-points): 8 s on 16 vCPUs (AMD EPYC).", "Our DFT code, r²SCAN DFPT Γ-point phonons, permittivity and Born charges with their ground state (28 atoms, 24 k-points, further k-points of its own for the field's response): 69 s on 16 vCPUs (AMD EPYC).", "pydefect, finite-size charge corrections, 13 runs: 2 to 3 s each on 4 vCPUs (AMD EPYC), summing to 31 s.", "Its runs, timed or not, include those on the perfect crystal, and the semilocal search for the defect's structures."]}}